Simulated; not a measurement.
{"formula": "CaNi2Ge", "space_group": "Pmmn", "property": "relaxed structure and formation energy", "method": {"name": "r²SCAN", "program": "dft", "known_error": "On alloys and other crystals with few anions or none in our tests, it missed measured formation enthalpies by 0.05 eV per atom and volumes by 1.5% on average. Its competing phases and elements may have used any of our builds. Put on one zero, their energies agreed within 0.13 meV per atom in nine of ten, but about one magnetic run in fifty ended in another state."}, "notes": ["A learned potential took the relaxation's first steps, and DFT finished it. No distortion of lower symmetry was looked for, except any that an order of spins or orbitals brings, so the crystal may be unstable against one.", "The hull is built from a list of measured and predicted phases of these elements, in the same method. Most of those were relaxed by a learned potential and then loosely by DFT, which in a few left the potential's cell as it was.", "In our tests the cohesive energies of 22 transition metals missed by 0.4 eV per atom on average, and a compound carries its elements' errors in proportion.", "The states at the Fermi level are averaged over about 0.1 eV.", "The formation energy is relative to fcc Ca, ferromagnetic fcc Ni and diamond Ge."], "structure": {"origin_choice": 2, "cell": {"a": 4.051, "b": 6.479, "c": 5.321}, "sites": [["Ca", "2a", 0.25, 0.25, 0.1258], ["Ni", "4e", 0.25, 0.0615, 0.6097], ["Ge", "2b", 0.25, 0.75, 0.3756]], "relaxed_in": "r²SCAN", "before_relaxation": {"source": "a calculated one from the Alexandria database", "space_group": "Pmmn", "origin_choice": 2, "cell": {"a": 4.069, "b": 6.586, "c": 5.347}, "sites": [["Ca", "2a", 0.25, 0.25, 0.1275], ["Ni", "4e", 0.25, 0.0602, 0.6131], ["Ge", "2b", 0.25, 0.75, 0.3744]]}}, "values": {"formation_energy_eV_per_atom": -0.442, "energy_above_hull_meV_per_atom": 8, "cohesive_energy_eV_per_atom": 4.26, "band_gap_eV": 0.0, "states_at_fermi_level_per_eV_per_atom": 0.43, "unenhanced_sommerfeld_coefficient_mJ_per_K2_per_mol_of_atoms": 1.02, "density_g_per_cm3": 5.47, "volume_Å3_per_atom": 17.46, "magnetic_order": "none", "dimensions_of_bonding": 3, "is_polar": false, "nearest_neighbours_Å": {"Ni–Ge": 2.37, "Ca–Ni": 2.85}, "neighbours": {"Ca": "8 Ni (2 at 2.85, 2 at 3.01 and 4 at 3.19 Å) and 6 Ge (2 at 3.34, 2 at 3.35 and 2 at 3.50 Å)", "Ni": "3 Ge at 2.37 Å, 3 Ni (1 at 2.44 and 2 at 2.47 Å) and 4 Ca (1 at 2.85, 1 at 3.01 and 2 at 3.19 Å)", "Ge": "6 Ni at 2.37 Å and 6 Ca (2 at 3.34, 2 at 3.35 and 2 at 3.50 Å) [distorted icosahedron]"}, "lowest_mixture_of_other_formulas": [{"formula": "Ca2Ni3Ge2", "space_group": "Pmma", "share_of_atoms": 0.7, "formation_energy_eV_per_atom": -0.512, "structure_is_from": "the Materials Project"}, {"formula": "CaNi4Ge", "space_group": "Cmmm", "share_of_atoms": 0.3, "formation_energy_eV_per_atom": -0.305, "structure_is_by_analogy": true}], "energy_above_that_mixture_meV_per_atom": 8}, "notes_on_the_results": {"notes": ["Another structure of this formula, one built by analogy with a form of CaNi₂Si, in space group P6_3/mmc, lies 7 meV per atom below the crystal. That structure has a formation energy of −0.449 eV per atom and 17.4 Å³ per atom, and is listed with 8 atoms in its primitive cell. On its own mesh of k-points, that structure's gap is zero in r²SCAN.", "No lower state came from starting with parallel spins."]}, "run_times": {"relaxation_and_ground_state": ["The learned potential PET-OMat, first guess at the structure, which DFT may not use (8 atoms): 11 s on 4 vCPUs (AMD EPYC).", "r²SCAN single point, 5 runs (8 atoms): from 10 s (72 k-points, spin-polarised) to 19 s (240 k-points, spin-polarised, light settings) on 4 vCPUs (AMD EPYC), summing to 74 s.", "r²SCAN relaxation, 2 runs (8 atoms): 10 s (280 k-points, 6 steps) and 16 s (630 k-points, 4 steps) on 16 vCPUs (AMD EPYC).", "r²SCAN single point with band energies (8 atoms, 320 k-points, bands at 290 k-points): 10 s on 16 vCPUs (AMD EPYC).", "Together these used 15 vCPU-minutes."]}}